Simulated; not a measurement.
{"formula": "Ca3MgRh8", "space_group": "R3m", "property": "orbital make-up of the electronic states", "method": {"name": "r²SCAN, with Löwdin's projections of the states", "program": "our DFT code", "known_error": "In our tests on 61 crystals, our DFT code and VASP agreed within 0.05 eV on a centre and 1 point on a share nine times in ten, but another choice of orbitals often changes a share by 10 to 60% of itself, and typically moves a centre by 0.1 eV, or by 0.3 for an early metal's d and 0.7 for a metal's p."}, "notes": ["Our DFT code projects the states on free atoms' orbitals, made orthogonal by Löwdin's method, and our own script averages over energy, so counts and shares are approximate.", "A shell's centre is the mean energy of the middle 80% of its filled states, over all its element's atoms, and its marks are the means around their 10% and 90% points. Its count includes its share of the bonds, so a formally empty shell has one too.", "Energies are from the Fermi level, and states are counted down to −12 eV. A shell may have gaps between its marks, so its centre is a mean and needn't be a level. Weight in a distant band can pull a mark far out, and the centre too.", "Densities of states are of both spins, and are converged to about 5%, except beside narrow peaks and in dips. Those at the Fermi level are averaged over about 0.1 eV, so beside a steep edge they take in its tail.", "The rest of the states lies in shells that aren't named, such as most elements' outer s, or in no orbital, as between the atoms. Most metals' empty p shells aren't projected on, so their neighbours' counts and shares take in part of that weight.", "The empty d shell of Ca is projected on for the shares, and not for the counts.", "The d shell of Ca is wide enough to take in part of the neighbours' states, so its weight at the Fermi level can be too high."], "caution": "The crystal's structure or ground state is in some doubt; see the notes after the results.", "values": {"filled_shells": {"Rh 4d": {"electrons_per_atom": 8.4, "centre_eV": -2.24, "lower_mark_eV": -4.1, "upper_mark_eV": -0.4}}, "states_at_the_fermi_level_per_eV_per_atom": 1.06, "mean_states_per_eV_per_atom_in_ranges_from_the_fermi_level": {"−1.5 to 0 eV": 1.44, "−0.3 to 0 eV": 1.04, "0 to 0.3 eV": 0.7, "0 to 1.5 eV": 0.55}, "shares_at_the_fermi_level_percent": {"Rh 4d": 91, "Ca 3d": 3, "the rest": 7}, "states_at_the_fermi_level_per_eV_per_atom_of_its_element": {"Ca 3d": 0.12, "Rh 4d": 1.45}}, "structure": {"cell": {"a": 5.264, "c": 25.736}, "sites": [["Ca", "3a", 0, 0, 0], ["Ca", "3a", 0, 0, 0.1263], ["Ca", "3a", 0, 0, 0.5026], ["Mg", "3a", 0, 0, 0.6266], ["Rh", "3a", 0, 0, 0.3135], ["Rh", "3a", 0, 0, 0.8136], ["Rh", "9b", 0.1656, 0.8344, 0.8986], ["Rh", "9b", 0.1681, 0.8319, 0.3953]], "relaxed_in": "r²SCAN", "starting_structure": "a calculated one from the Alexandria database"}, "ground_state": {"method": "r²SCAN", "program": "our DFT code", "energy_above_hull_meV_per_atom": 30, "magnetic_order": "none", "kind_of_order_is_decided_in_this_method": false}, "notes_on_the_results": {"notes": ["Within 1.5 eV of the Fermi level the density of states, per eV and atom and averaged over about 0.1 eV, is highest (2.38) at −0.55 eV. It stays above half of that from −1.43 to −0.33 eV. Within 1.5 eV of the Fermi level it is lowest (0.42) at +0.70 eV.", "The remaining notes are on the crystal's structure and ground state.", "The magnetic order is undecided, since the lowest states are too close to rank with confidence."]}, "run_times": {"this_property": ["Our DFT code, r²SCAN single point with density of states, 2 runs (12 atoms, 8×8×8 k-mesh, 15×15×15 k-mesh for the density of states): 69 s to 1.7 min each on 16 vCPUs (AMD EPYC).", "Of these, the runs added for the analysis of the shells (methods run: r²SCAN) used 27 vCPU-minutes.", "Of these, the runs added for the analysis of the Fermi level (methods run: r²SCAN) used 18 vCPU-minutes.", "A calculation may also rest on runs that weren't added for it."]}}